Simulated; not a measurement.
{"formula": "Sc3NiPd2", "space_group": "P4/mmm", "property": "Bader charges", "method": {"name": "r²SCAN, with Bader's analysis of the density", "program": "our DFT code", "known_error": "In our tests on over 100 crystals, our DFT code's and VASP's mean charges of an element differed by 0.01 e in the median, and by about 0.3 e at most, in perchlorates, where our DFT code's match a calculation with all the electrons."}, "notes": ["Sites are numbered by element in the order of the structure's list, and are given only where an element's atoms differ by 0.05 e or more.", "A Bader charge is not an oxidation state: in a salt it's usually smaller, and in an alloy it also counts how the atoms share the space.", "Our own script averages the atoms' charges, and gives any maximum of the density on a bond between two like atoms of a non-metal or metalloid to those atoms.", "Electrons between the atoms, as in an electride, count as an atom's unless the density has a maximum there."], "values": {"mean_charges_e": {"Sc": 1.56, "Ni": -1.54, "Pd": -1.56}, "charges_of_unlike_sites_e": {"Sc1": 1.59, "Sc2": 1.54}, "mean_basin_volumes_Å3": {"Sc": 10.9, "Ni": 21.3, "Pd": 24.4}}, "structure": {"cell": {"a": 3.235, "c": 9.816}, "sites": [["Sc", "1a", 0, 0, 0], ["Sc", "2g", 0, 0, 0.3438], ["Ni", "1d", 0.5, 0.5, 0.5], ["Pd", "2h", 0.5, 0.5, 0.1701]], "relaxed_in": "r²SCAN", "starting_structure": "a calculated one from the Alexandria database"}, "ground_state": {"method": "r²SCAN", "program": "our DFT code", "energy_above_hull_meV_per_atom": 4, "magnetic_order": "none"}, "run_times": {"this_property": ["Our DFT code, r²SCAN single point with Bader charges (6 atoms, 864 k-points): 14 s on 4 vCPUs (AMD EPYC)."]}}